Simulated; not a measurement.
{"formula": "TiCrB2", "space_group": "Amm2", "property": "optical response and colour of a metal", "method": {"name": "r²SCAN", "program": "dft", "known_error": "In our tests on 21 metals, its reflectance near 633 nm missed the measured one by 4 percentage points in the median, but by 19 to 28 in copper, TiN and AuAl₂, and in an earlier test by 38 in VN."}, "notes": ["The spectrum is that of independent particles, without local fields or spin–orbit coupling. The free electrons' damping isn't calculated, but taken as 0.1 eV. The transitions between bands are smeared by 0.1 eV, and their lifetimes, which would smooth peaks and dips, are left out.", "A reflectance is a flat surface's at normal incidence, and the colour is that of its mirror reflection in daylight. They and ε are means over polarisations. The film is free-standing and has that mean ε, and the sunlight is AM1.5G. The sphere is far smaller than the wavelength, and a value for a range is a mean over photon energy. The dip is the lowest clear local minimum from 390 to 750 nm, and its place is only rough.", "The lowest plasmon is taken as the first energy at which ε₁ rises through zero with an ε₂ under 2, or under 5 if that zero is sharp. The strongest peak of energy loss can lie far higher. Over 8 eV ε₁ often grazes zero, so the plasmon can be many eV wide, and another zero could have counted. Its energy hasn't been tested against measurement.", "The remaining notes are on the crystal's structure and ground state.", "r²SCAN puts the magnetic metals Cr, Fe and Co too low in energy beside many of their compounds, so one that has been made can seem unstable, most of all where that element is among its competing phases."], "structure": {"cell": {"a": 2.985, "b": 3.035, "c": 8.15}, "sites": [["Ti", "2a", 0, 0, 0], ["Cr", "2b", 0.5, 0, 0.294], ["B", "2a", 0, 0, 0.7149], ["B", "2b", 0.5, 0, 0.5973]], "relaxed_in": "r²SCAN", "starting_structure": "a guess, made by putting other elements into another crystal's structure, and relaxing or resizing it with learned potentials"}, "values": {"unscreened_plasma_energy_of_free_electrons_eV": 2.33, "least_unscreened_plasma_energy_over_polarisations_eV": 1.92, "polarisation_of_plasmon_and_onset": "along c", "lowest_plasmon_eV": 23.39, "interband_onset_eV": null, "reflectance_percent": {"450 nm": 47, "550 nm": 46, "633 nm": 53, "650 nm": 54}, "permittivity_at_633_nm": {"ε1": 2.6, "ε2": 20}, "dip_in_reflectance": {"wavelength_nm": 520, "reflectance_percent": 45}, "interband_ε2": {"0.5 eV": 62, "0.75 eV": 57, "1 eV": 50, "1.25 eV": 44, "1.5 eV": 31, "2 eV": 19, "3 eV": 20, "5 eV": 13}, "colour_CIELAB": {"L*": 75, "a*": 4, "b*": 0, "C*": 4}, "sunlight_absorbed_by_an_opaque_piece_percent": 43, "daylight_through_a_10_nm_film_percent": 25, "width_of_hyperbolic_range_eV": 0.0, "absorption_of_a_small_sphere_in_water_um2_per_um3": {"400 to 700 nm": 12, "700 to 1350 nm": 3.9}, "mean_interband_ε2_from_800_to_2500_nm": 49}, "ground_state": {"method": "r²SCAN", "program": "dft", "energy_above_hull_meV_per_atom": 114, "magnetic_order": "none"}, "notes_on_the_results": {"notes": ["The free electrons' plasma energy is 2.33 eV (2.4 along a, 1.9 along b and 2.6 along c). The plasmon is given for light polarised along c, where the crystal conducts best. That polarisation's ε₁ first rises through zero at 0.30 eV, but with an ε₂ of 39 that is too damped to count as a plasmon. The lowest zero that is sharp, or has little loss, is the plasmon at 23.39 eV.", "Up to 8 eV, the mean ε₂ of the transitions between bands has a local peak of 63 at 0.6 eV. For light polarised along c, the ε₂ of the transitions between bands is already over 1 at 0.3 eV, the lowest energy that is looked at, so no onset is given. A clear window, in which it stays under 1 just above the plasmon, is looked for only where the plasmon lies under 5 eV.", "At 633 nm, by axis, ε is −2.6 + 12i along a, 9.4 + 25i along b and 0.87 + 22i along c. Depending on the polarisation, it reflects 50% along a, 53% along b and 55% along c, a contrast of 4 points by the unrounded values.", "The absorption of a small sphere of it in water has no strong, clear peak between 0.5 and 5 eV, but rises to 42 μm² per μm³ by 5 eV. The sphere's plasmon needs ε₁ near −3.5 and a small ε₂.", "From 3.04 eV to 4.44 eV, ε₁ is negative for one polarisation and positive for another, and that is the widest of several such stretches. But to count as hyperbolic it has to be larger in size than ε₂ in both, and no such range is 0.05 eV wide. Within that stretch it comes nearest at 3.64 eV, where ε is 0.83 + 15i along a, −5.6 + 16i along b and 5.9 + 13i along c."]}, "run_times": {"this_property": ["r²SCAN single point with independent-particle optics (4 atoms, 1,600 k-points, 800-point k-mesh for the optics, 41 bands, k·p interpolation between the k-points): 55 s on 4 vCPUs (Intel Xeon)."]}}